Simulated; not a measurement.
{"formula": "Ba3Nb2O7", "space_group": "Cmmm", "property": "band gap", "method": {"name": "HSE06, without phonons or spin–orbit coupling", "program": "dft", "known_error": "In our tests HSE06 closed several narrow gaps, of up to 0.3 eV, and an optical one of 0.75 eV. A zero can also be false where the real crystal has a lower symmetry."}, "notes": ["The calculation keeps the crystal's symmetry, so it could miss a gap that needs orbitals or charges to order, or atoms to pair."], "caution": "The crystal's structure or ground state is in some doubt; see the notes after the results.", "structure": {"cell": {"a": 4.102, "b": 21.947, "c": 4.018}, "sites": [["Ba", "2a", 0, 0, 0], ["Ba", "4i", 0, 0.1824, 0], ["Nb", "4j", 0, 0.4057, 0.5], ["O", "2c", 0.5, 0, 0.5], ["O", "4i", 0, 0.4056, 0], ["O", "4j", 0, 0.094, 0.5], ["O", "4j", 0, 0.3128, 0.5]], "relaxed_in": "r²SCAN+rVV10", "starting_structure": "a calculated one from the Alexandria database"}, "values": {"band_gap_eV": 0.0}, "ground_state": {"method": "r²SCAN+rVV10", "program": "dft", "energy_above_hull_meV_per_atom": 80, "band_gap_eV": 0.0, "magnetic_order": "none"}, "notes_on_the_results": {"notes": ["The remaining notes are on the crystal's structure and ground state.", "The crystal lies 80 meV per atom above another structure of this formula, one from OQMD in space group I4/mmm."]}, "run_times": {"this_property": ["HSE06 single point with band energies (12 atoms, 100 k-points, bands at 5 k-points): 26 s on 16 vCPUs (AMD EPYC).", "HSE06 single point (12 atoms, 100 k-points): 18 s on 16 vCPUs (AMD EPYC).", "Together these used 12 vCPU-minutes."]}}